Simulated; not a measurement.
{"formula": "Mg5RhCu", "space_group": "Cmcm", "property": "plasma frequency and Fermi velocity", "method": {"name": "r²SCAN", "program": "The DFT code and BoltzTraP2 26.3.1", "known_error": "In our tests on 28 metals, its plasma frequencies missed the measured ones by 13% in the median and were mostly too high, most of all in the magnets Fe and FeSn, at 1.7 and 2.6 times the measured."}, "notes": ["BoltzTraP2 interpolated the bands from 968 irreducible k-points. The sums over the Fermi surface are at 300 K, without spin–orbit coupling. The plasma frequency is Drude's, unscreened. All electrons are taken to have one mean free path λ, which isn't calculated. Correlations that make electrons heavier are left out."], "caution": "The crystal's structure or ground state is in some doubt; see the notes after the results.", "structure": {"cell": {"a": 7.222, "b": 6.115, "c": 11.787}, "sites": [["Mg", "4c", 0, 0.0215, 0.25], ["Mg", "16h", 0.2132, 0.3247, 0.1103], ["Rh", "4a", 0, 0, 0], ["Cu", "4c", 0, 0.5867, 0.25]], "relaxed_in": "r²SCAN", "starting_structure": "a calculated one from the Alexandria database"}, "values": {"plasma_frequency_eV": 5.37, "rms_fermi_velocity_1e5_m_per_s": 7.74, "resistivity_times_mean_free_path_1e-16_ohm_m2": 13.9, "lowest_plasma_frequency_eV": 4.44, "highest_plasma_frequency_eV": 6.28, "resistivity_times_mean_free_path_along_best_axis_1e-16_ohm_m2": 10.7, "resistivity_times_mean_free_path_along_worst_axis_1e-16_ohm_m2": 19.3}, "ground_state": {"method": "r²SCAN", "program": "dft", "energy_above_hull_meV_per_atom": 128, "magnetic_order": "none"}, "notes_on_the_results": {"notes": ["The plasma frequency is 6.28 eV along a, 5.23 along b and 4.44 along c, with a root mean square of 5.37. On their own k-mesh, these sums have 0.34 states per eV and atom at the Fermi level.", "The resistivity times λ is 10.7 × 10⁻¹⁶ Ω m² along a, 14.2 along b and 19.3 along c, with a harmonic mean of 13.9.", "The remaining notes are on the crystal's structure and ground state.", "Started from a learned potential's guess instead, DFT relaxes the crystal into another form, with space group P4/mmm and 18.89 Å³ per atom, which is 12 meV per atom lower, and which the energy above the hull doesn't count."]}, "run_times": {"this_property": ["r²SCAN single point with band energies, 7 runs (14 atoms, 216 k-points): from 14 s (bands at 144 k-points) to 55 s (bands at 968 k-points) on 16 vCPUs (Intel Xeon), summing to 3.5 min.", "BoltzTraP2, band interpolation and Boltzmann transport, 4 runs (14 atoms): from 4 s (8 bands, 62 irreducible k-points) to 9 s (9 bands, 968 irreducible k-points) on 4 vCPUs (AMD EPYC), summing to 25 s.", "Together these used 57 vCPU-minutes."]}}